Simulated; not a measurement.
{"formula": "SiPF", "space_group": "P3m1", "property": "band gap", "method": {"name": "HSE06, without phonons or spin–orbit coupling, but for the values that name the coupling", "program": "dft", "known_error": "In our tests on 150 semiconductors to which it gave 1 to 4 eV, HSE06 missed the measured gap by 0.3 eV on average, and was up to about 1 eV too narrow in ionic ones."}, "structure": {"cell": {"a": 3.514, "c": 5.354}, "sites": [["Si", "1a", 0, 0, 0], ["P", "1b", "1/3", "2/3", 0.1764], ["F", "1a", 0, 0, 0.7015]], "relaxed_in": "r²SCAN+rVV10", "starting_structure": "a calculated one from the Alexandria database"}, "values": {"band_gap_eV": 3.36, "gap_type": "indirect", "valence_top_at": "Γ", "conduction_bottom_at": "M", "least_direct_gap_eV": 3.8, "least_direct_gap_at": "L", "band_gap_with_spin_orbit_eV": 3.35}, "ground_state": {"method": "r²SCAN+rVV10", "program": "dft", "energy_above_hull_meV_per_atom": 81, "band_gap_eV": 2.76, "magnetic_order": "none"}, "notes_on_the_results": {"notes": ["The gap with spin–orbit coupling is HSE06's, less the 0.01 eV that the coupling takes from the gap in r²SCAN on this structure."]}, "run_times": {"this_property": ["HSE06 single point with band energies (3 atoms, 240 k-points, bands at 3 k-points): 9 s on 16 vCPUs (AMD EPYC).", "r²SCAN single point, 2 runs (3 atoms): 4 s (240 k-points) and 5 s (756 k-points) on 4 vCPUs.", "r²SCAN single point with band energies, 3 runs (3 atoms, 240 k-points): from 5 s (bands at 43 k-points) to 8 s (bands at 140 k-points) on 4 vCPUs (AMD EPYC), summing to 18 s.", "r²SCAN+SOC single point with band energies (3 atoms, 240 k-points, with a search for the band edges over many further k-points): 10 s on 4 vCPUs (AMD EPYC).", "Together these used 4.9 vCPU-minutes.", "Of these, the runs added for a study of the band edges with spin–orbit coupling (methods run: r²SCAN, r²SCAN+SOC) used 2.5 vCPU-minutes.", "A calculation may also rest on runs that weren't added for it."]}}